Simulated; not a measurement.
{"formula": "CaMnPd6", "space_group": "P4/mmm", "property": "plasma frequency and Fermi velocity", "method": {"name": "r²SCAN", "program": "The DFT code and BoltzTraP2 26.3.1", "known_error": "In our tests on 28 metals, its plasma frequencies missed the measured ones by 13% in the median and were mostly too high, most of all in the magnets Fe and FeSn, at 1.7 and 2.6 times the measured."}, "notes": ["BoltzTraP2 interpolated the bands from 9537 irreducible k-points. The sums over the Fermi surface are at 300 K, without spin–orbit coupling. The plasma frequency is Drude's, unscreened. All electrons are taken to have one mean free path λ, which isn't calculated. Correlations that make electrons heavier are left out.", "These are the figures of the magnetic order that is given, and can change much with that order.", "The remaining notes are on the crystal's structure and ground state.", "r²SCAN can give a metal moments that are too large, or that the real one lacks, and can choose the wrong order."], "values": {"plasma_frequency_eV": 4.13, "rms_fermi_velocity_1e5_m_per_s": 3.77, "resistivity_times_mean_free_path_1e-16_ohm_m2": 13.7, "lowest_plasma_frequency_eV": 3.29, "highest_plasma_frequency_eV": 4.49, "resistivity_times_mean_free_path_along_best_axis_1e-16_ohm_m2": 11.3, "resistivity_times_mean_free_path_along_worst_axis_1e-16_ohm_m2": 23.3}, "structure": {"cell": {"a": 4.001, "c": 7.998}, "sites": [["Ca", "1a", 0, 0, 0], ["Mn", "1b", 0, 0, 0.5], ["Pd", "1c", 0.5, 0.5, 0], ["Pd", "1d", 0.5, 0.5, 0.5], ["Pd", "4i", 0, 0.5, 0.2661]], "relaxed_in": "r²SCAN", "starting_structure": "a calculated one from the Alexandria database"}, "ground_state": {"method": "r²SCAN", "program": "dft", "energy_above_hull_meV_per_atom": 40, "magnetic_order": "antiferromagnetic"}, "notes_on_the_results": {"notes": ["The plasma frequency is 4.49 eV in the ab plane and 3.29 along c, with a root mean square of 4.13. On their own k-mesh, these sums have 0.73 states per eV and atom at the Fermi level.", "The resistivity times λ is 11.3 × 10⁻¹⁶ Ω m² in the ab plane and 23.3 along c, with a harmonic mean of 13.7."]}, "run_times": {"this_property": ["r²SCAN single point with band energies, 66 runs (16 atoms, 324 k-points, spin-polarised): from 27 s (bands at 40 k-points) to 2.9 min (bands at 298 k-points) on 16 vCPUs, summing to 77 min.", "BoltzTraP2, band interpolation and Boltzmann transport, 5 runs (16 atoms): from 8 s (22 bands, 40 irreducible k-points) to 25 s (26 bands, 1,309 irreducible k-points) on 4 vCPUs (AMD EPYC), summing to 67 s.", "BoltzTraP2, band interpolation and Boltzmann transport, 2 runs (16 atoms, 26 bands): 94 s (3,570 irreducible k-points) and 8.6 min (9,537 irreducible k-points) on 32 vCPUs (AMD EPYC).", "Together these used 26 vCPU-hours."]}}